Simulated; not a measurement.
{"formula": "CuAlS2", "space_group": "I-42d", "property": "the elastic constants, and the bulk, shear and Young's moduli, in a hybrid", "method": {"name": "small strains in a hybrid, starting from the crystal as relaxed in PBE0", "program": "dft", "run_in": "PBE0", "as_run": ["The DFT code strained the relaxed crystal in PBE0. Its stresses are corrected for a coarse k-mesh by runs of r²SCAN."], "in_general": "The crystal is strained slightly along each independent direction, in the hybrid that relaxed it and its own magnetic order. Each cell's atoms are relaxed on a coarse k-mesh, and r²SCAN's change of stress on a fine one corrects for that, except in a magnetic or correlated insulator, or where a strain nearly closes r²SCAN's gap. The moduli are Hill's means at 0 K. The DFT code relaxes the crystal and each strained cell's atoms, and gives the stresses. Our own scripts combine them and fit the constants."}, "notes": ["The DFT code strained the relaxed crystal in PBE0. Its stresses are corrected for a coarse k-mesh by runs of r²SCAN."], "values": {"bulk_modulus_in_GPa": 82, "shear_modulus_in_GPa": 36, "Young's_modulus_in_GPa": 95}, "structure": {"cell": {"a": 5.335, "c": 10.477}, "sites": [["Cu", "4a", 0, 0, 0], ["Al", "4b", 0, 0, 0.5], ["S", "8d", 0.2615, 0.25, 0.125]], "relaxed_in": "PBE0", "starting_structure": "a measured one from the Crystallography Open Database"}, "notes_on_the_results": {"notes": ["Elastic constants in GPa (atoms relaxed under strains of about 1%, x along a and y in the plane of a and b): C₁₁ = 110, C₁₂ = 63.9, C₁₃ = 68.3, C₃₃ = 116, C₄₄ = 50.5, C₆₆ = 49.6.", "A polycrystal, by Hill's mean: bulk modulus 81.8 GPa, shear modulus 36.5 GPa, Young's modulus 95.2 GPa, Poisson's ratio 0.31.", "Held at the hybrid's lattice and not its own, and with its atoms relaxed, r²SCAN gives a bulk modulus of 82.1 GPa and a shear modulus of 38.2 GPa."]}, "run_times": {"this_calculation": ["r²SCAN relaxation in a fixed cell for the elastic constants, 3 runs (8 atoms, 147 k-points): from 30 s (3 steps) to 49 s (5 steps) on 4 vCPUs, summing to 2.1 min.", "r²SCAN relaxation in a fixed cell for the elastic constants, 2 runs (8 atoms, 147 k-points): 17 s (5 steps) and 21 s (6 steps) on 16 vCPUs.", "PBE0 relaxation in a fixed cell for the elastic constants, 4 runs (8 atoms, 32 k-points): from 43 s to 94 s (both of those: 3 steps) on 16 vCPUs (Intel Xeon), summing to 4.2 min.", "r²SCAN single point for the elastic constants, 8 runs (8 atoms): from 6 s to 13 s (both of those: 147 k-points) on 4 vCPUs (AMD EPYC), summing to 74 s.", "Together these used 91 vCPU-minutes."]}}